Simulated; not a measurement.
{"title": "Infrared bands before and after a step. Inhibitor's displacement, on α-cristobalite SiO₂(101) with 4.9 single silanols per nm²: first SiMe₃(NMe₂) binds at O–H and loses NMe₂ as HNMe₂; and in this step AlCl₃ monomer displaces the grafted silyl group, which leaves with Cl", "sort": "inhibitor's displacement", "process": "Steps of this sort occur in area-selective deposition. These molecules and this surface are one of many combinations that were calculated for comparison, and need not be a working process.", "equation": "O–SiMe₃* + AlCl₃ → O–AlCl₂* + SiMe₃Cl", "notation": "A star marks what is bound to the surface. The atoms before a grafted atom count the surface's hydrogens that its ligands have taken, and it may be bonded to more. Me is methyl and NMe₂ is dimethylamido. AlCl₃ arrives as a monomer.", "surface": "α-cristobalite SiO₂(101) with 4.9 single silanols per nm², carrying the product of O–H* + SiMe₃(NMe₂) → O–SiMe₃* + HNMe₂. Its Si atom is bonded to one O of the face's own", "molecules": ["SiMe₃(NMe₂), (dimethylamino)trimethylsilane (DMATMS)", "AlCl₃, aluminium trichloride"], "series": [{"series": "on α-cristobalite SiO₂(101) with 4.9 single silanols per nm²: first SiMe₃(NMe₂) binds at O–H and loses NMe₂ as HNMe₂; and in this step MCl₃ displaces the grafted silyl group, which leaves with Cl", "what_changes": "the central atom M", "here": "Al (monomer)"}, {"series": "on α-cristobalite SiO₂(101) with 4.9 single silanols per nm²: first SiMe₃(NMe₂) binds at O–H and loses NMe₂ as HNMe₂; and in this step AlL₃ displaces the grafted silyl group, which leaves with L", "what_changes": "the ligand L", "here": "Cl (monomer)"}], "method": {"structures": "The slab was cut from the bulk crystal, with two sheets of tetrahedra. Its lowest layers are held at the bulk's places, and their cut bonds are capped with H. Its top was annealed with the learned potential PET-MAD-S 1.6, and r²SCAN+rVV10 then chose among several forms. The cell has r²SCAN+rVV10's own lattice constants. A learned potential (or in a few steps a rule) proposed the step's product, and r²SCAN+rVV10 in our DFT code relaxed it and the surface before the step. Lower forms may exist. The periodic cell is 12.86 by 12.86 Å at 99°, with about 10 Å of vacuum along z. For this record each method relaxed all but the 40 held atoms again, in that same cell, by our quasi-Newton optimiser on VASP's forces, to 0.015 eV/Å unless a doubt says otherwise.", "dft": "Plane-wave PAW DFT in VASP 6.6.1, with a cutoff of 520 eV, the Γ point alone, Gaussian smearing of 0.01 eV, a dipole correction, and no spin unless a note says so. A value is r²SCAN+rVV10's unless it names another method.", "vibrations": "Each method's force constants are from central differences of its forces, at ±0.03 Å, or ±0.015 Å for an H on C, N, O, F or another H. Only the atoms whose positions are listed move: the added and the reacting groups, some other groups whose bond to H the step stretches, shortens or turns, and some of the atoms that hold them. The others are held in place, and atoms that a translation of the slab relates share their constants.", "bands": "A band gathers nearby modes with one assignment, and gives their summed intensity and their mean wavenumber, weighted by the intensities of r²SCAN+rVV10's modes. Another method's modes, and those with every moving H replaced by D, are matched by overlap, and left out where that is poor. Modes under 300 cm⁻¹ aren't given, nor the slab's own, nor most that are dark because like groups move out of phase. A band's coupling is the kinetic energy that the held neighbours would have as free masses, as a share of its own. It's stated from 4%, where the band is less sure, and the band is left out from 8%, or from 30% for a ligand's own motion. Some that are given still lie among the slab's own phonons, and would mix with them.", "assignments": "Our code makes the assignments, by each bond's share of the potential energy and the bends' kinetic energies. Shares are rough for bends, and for bonds in a ring or a bridge, so a name with a share under half is unsure too. “On” lists a group's bonded neighbours, and a dash says nothing of a bond's order. Symmetric and antisymmetric compare a bridge's bonds to like atoms, and otherwise the like bonds of the atom that is named first. A skeletal bend changes the directions of the named atom's bonds to heavy atoms. Its share is scaled down above 1100 cm⁻¹, where such motion is mostly recoil. A group is called hydrogen-bonded if its H points towards a C, N, O or F within 2.2 Å, and weakly so within 2.6 Å. Those limits are 2.3 and 2.9 Å for a heavier chalcogen or halogen, and 1.8 and 2.05 Å for a hydride. A force constant is the Cartesian one between the bond's two atoms, along the bond, and not a valence one.", "intensities": "An intensity is the usual double-harmonic one, per mole of cells, for only the named directions of the field. The normal one is from the slope of the whole cell's dipole, so it includes the slab's screening, and is that for a field in the vacuum. The in-plane one sums both directions, from PBEsol's Born charges by perturbation theory, with no dipole correction. These are rough on so few k-points, and what their sum misses zero by is taken off the slab's own heavy atoms. ", "anharmonicity": "“With anharmonicity” is an estimate for stretches of H, which takes each bond as a Morse oscillator whose exponent is from DFT's forces at ±0.06 Å, with one exponent for all of a carbon's H. It's rough for hydrogen-bonded groups."}, "known_errors": ["Against 27 measured bands of groups on oxides and nitrides, mostly as powders or films, r²SCAN+rVV10's wavenumbers (with anharmonicity for stretches of H, and otherwise harmonic) are a median 1.5% off, or 27 cm⁻¹, with 11 too high. 25 are within 6%, and the worst is 9% off. Of 24 differences of 20 cm⁻¹ or more between like bands, 19 have the right sign, and their median error is 60%. 2 more measured bands couldn't be matched with a calculated one. 1 hadn't finished, and couldn't turn the verdict. That missed our marks, which were a median of 2.5%, nine in ten within 6%, four signs in five, and differences to 50%.", "Intensities weren't checked on surfaces. In 21 measured bands of 8 small gases, r²SCAN+rVV10's are a median 18% off, and lie between 0.7 and 1.6 times the measured ones, which are themselves unsure by 10 to 20%.", "On 10 structures, letting one more shell of atoms move moved the bands above 1200 cm⁻¹ by a median of under 0.1% (at most 0.9%), and moved or split the lower ones by a median 0.7% (at most 7.4%). The former's intensities of over 10 km/mol changed by a median of under 1% (at most 87%).", "On 10 structures, a cutoff of 800 eV with finer grids (or on a metal a finer k-mesh and semicore shells) moved the bands above 1200 cm⁻¹ by a median 0.4% (at most 0.9%), and moved or split the lower ones by a median 0.2% (at most 2.1%). The former's intensities of over 10 km/mol changed by a median 3% (at most 25%).", "Wavenumbers are unscaled, and are for this one structure at rest, with its periodic images moving in phase. Overtones, Fermi resonances, line widths, temperature, other conformers and sites, and coupling to groups that are held are all left out."], "before_the_step": {"moving_atoms": "Si₉C₃H₁₆O₈", "modes_given": "49 of 108", "bands": [{"assignment": "O–H stretch of OH on Si", "at": "O105 O107", "modes": 2, "harmonic_per_cm": {"r²SCAN+rVV10": 3782, "rev-vdW-DF2": 3644, "PBEsol": 3620}, "with_anharmonicity_per_cm": 3593, "harmonic_with_D_per_cm": 2754, "normal_intensity_km_per_mol": {"r²SCAN+rVV10": 33, "rev-vdW-DF2": 31, "PBEsol": 32}, "in_plane_intensity_km_per_mol": {"PBEsol": 570}, "bond_Å": {"r²SCAN+rVV10": 0.963, "rev-vdW-DF2": 0.975, "PBEsol": 0.977}, "force_constant_eV_per_Å2": 49.0}, {"assignment": "O–H stretch of weakly hydrogen-bonded OH on Si", "at": "O104 O106", "modes": 2, "harmonic_per_cm": {"r²SCAN+rVV10": 3751, "rev-vdW-DF2": 3608, "PBEsol": 3575}, "range_per_cm": [3743, 3760], "with_anharmonicity_per_cm": 3557, "harmonic_with_D_per_cm": 2732, "normal_intensity_km_per_mol": {"r²SCAN+rVV10": 1.7, "rev-vdW-DF2": 1.1, "PBEsol": 0.5}, "in_plane_intensity_km_per_mol": {"PBEsol": 920}, "bond_Å": {"r²SCAN+rVV10": 0.965, "rev-vdW-DF2": 0.977, "PBEsol": 0.98}, "force_constant_eV_per_Å2": 48.6, "hydrogen_bond": "2.42 Å from H to O"}, {"assignment": "O–H stretch of weakly hydrogen-bonded OH on Si", "at": "O97 O99 O100", "modes": 3, "harmonic_per_cm": {"r²SCAN+rVV10": 3692, "rev-vdW-DF2": 3535, "PBEsol": 3489}, "range_per_cm": [3689, 3697], "with_anharmonicity_per_cm": 3494, "harmonic_with_D_per_cm": 2689, "normal_intensity_km_per_mol": {"r²SCAN+rVV10": 51, "rev-vdW-DF2": 46, "PBEsol": 42}, "in_plane_intensity_km_per_mol": {"PBEsol": 1600}, "bond_Å": {"r²SCAN+rVV10": 0.968, "rev-vdW-DF2": 0.981, "PBEsol": 0.984}, "force_constant_eV_per_Å2": 47.0, "hydrogen_bond": "2.31 Å from H to O"}, {"assignment": "antisymmetric C–H stretch of CH₃ on Si", "at": "C113 C117 C121", "modes": 6, "harmonic_per_cm": {"r²SCAN+rVV10": 3094, "rev-vdW-DF2": 3010, "PBEsol": 3036}, "range_per_cm": [3089, 3098], "by_field_per_cm": {"normal": 3097, "in_plane": 3091}, "with_anharmonicity_per_cm": 2968, "harmonic_with_D_per_cm": 2288, "normal_intensity_km_per_mol": {"r²SCAN+rVV10": 17, "rev-vdW-DF2": 14, "PBEsol": 7.8}, "in_plane_intensity_km_per_mol": {"PBEsol": 15}, "bond_Å": {"r²SCAN+rVV10": 1.095, "rev-vdW-DF2": 1.103, "PBEsol": 1.104}, "force_constant_eV_per_Å2": 30.0}, {"assignment": "symmetric C–H stretch of CH₃ on Si", "at": "C113 C117 C121", "modes": 3, "harmonic_per_cm": {"r²SCAN+rVV10": 3008, "rev-vdW-DF2": 2931, "PBEsol": 2945}, "with_anharmonicity_per_cm": 2882, "harmonic_with_D_per_cm": 2162, "normal_intensity_km_per_mol": {"r²SCAN+rVV10": 2.1, "rev-vdW-DF2": 2.5, "PBEsol": 1.6}, "in_plane_intensity_km_per_mol": {"PBEsol": 7.0}, "bond_Å": {"r²SCAN+rVV10": 1.095, "rev-vdW-DF2": 1.103, "PBEsol": 1.104}, "force_constant_eV_per_Å2": 30.0}, {"assignment": "antisymmetric deformation of CH₃ on Si", "at": "C113 C117 C121", "modes": 6, "harmonic_per_cm": {"r²SCAN+rVV10": 1456, "rev-vdW-DF2": 1414, "PBEsol": 1389}, "range_per_cm": [1434, 1465], "by_field_per_cm": {"normal": 1460, "in_plane": 1449}, "harmonic_with_D_per_cm": 1049, "normal_intensity_km_per_mol": {"r²SCAN+rVV10": 10, "rev-vdW-DF2": 9.8, "PBEsol": 12}, "in_plane_intensity_km_per_mol": {"PBEsol": 6.5}}, {"assignment": "umbrella of CH₃ on Si", "at": "C113 C117 C121", "modes": 3, "harmonic_per_cm": {"r²SCAN+rVV10": 1272, "rev-vdW-DF2": 1243, "PBEsol": 1216}, "range_per_cm": [1268, 1279], "harmonic_with_D_per_cm": 1013, "normal_intensity_km_per_mol": {"r²SCAN+rVV10": 20, "rev-vdW-DF2": 17, "PBEsol": 21}, "in_plane_intensity_km_per_mol": {"PBEsol": 100}}, {"assignment": "antisymmetric Si–O stretch of O on two Si", "at": "O98", "modes": 1, "harmonic_per_cm": {"r²SCAN+rVV10": 1086, "rev-vdW-DF2": 1043, "PBEsol": 1057}, "harmonic_with_D_per_cm": 1086, "normal_intensity_km_per_mol": {"r²SCAN+rVV10": 410, "rev-vdW-DF2": 400, "PBEsol": 400}, "in_plane_intensity_km_per_mol": {"PBEsol": 17}, "bond_Å": {"r²SCAN+rVV10": 1.626, "rev-vdW-DF2": 1.64, "PBEsol": 1.637}, "force_constant_eV_per_Å2": 25.6}, {"assignment": "bend of OH on Si", "at": "O97 O99 O100 O106", "share_percent": 55, "mixed_with": "Si–O stretch of OH on Si (26%); motion of the slab's own bonds (18%)", "modes": 4, "harmonic_per_cm": {"r²SCAN+rVV10": 983, "rev-vdW-DF2": 977, "PBEsol": 993}, "range_per_cm": [964, 985], "normal_intensity_km_per_mol": {"r²SCAN+rVV10": 14, "rev-vdW-DF2": 31, "PBEsol": 48}, "in_plane_intensity_km_per_mol": {"PBEsol": 330}}, {"assignment": "Si–O stretch of OH on Si", "at": "O97 O99 O100 O104 O105 O106 O107", "share_percent": 55, "mixed_with": "bend of OH on Si (24%); motion of the slab's own bonds (19%)", "modes": 9, "harmonic_per_cm": {"r²SCAN+rVV10": 921, "rev-vdW-DF2": 898, "PBEsol": 908}, "range_per_cm": [889, 975], "by_field_per_cm": {"normal": 933, "in_plane": 912}, "harmonic_with_D_per_cm": 889, "normal_intensity_km_per_mol": {"r²SCAN+rVV10": 700, "rev-vdW-DF2": 580, "PBEsol": 530}, "in_plane_intensity_km_per_mol": {"PBEsol": 840}, "bond_Å": {"r²SCAN+rVV10": 1.631, "rev-vdW-DF2": 1.645, "PBEsol": 1.642}, "force_constant_eV_per_Å2": 26.2}, {"assignment": "bend of OH on Si", "at": "O104", "share_percent": 39, "mixed_with": "Si–O stretch of OH on Si (36%); motion of the slab's own bonds (16%)", "modes": 1, "harmonic_per_cm": {"r²SCAN+rVV10": 885, "rev-vdW-DF2": 865, "PBEsol": 873}, "normal_intensity_km_per_mol": {"r²SCAN+rVV10": 0.7, "rev-vdW-DF2": 0.1, "PBEsol": 5.0}, "in_plane_intensity_km_per_mol": {"PBEsol": 190}}, {"assignment": "rock of CH₃ on Si", "at": "C113 C117 C121", "share_percent": 68, "modes": 3, "harmonic_per_cm": {"r²SCAN+rVV10": 856, "rev-vdW-DF2": 839, "PBEsol": 830}, "range_per_cm": [852, 874], "by_field_per_cm": {"normal": 874, "in_plane": 856}, "harmonic_with_D_per_cm": 752, "normal_intensity_km_per_mol": {"r²SCAN+rVV10": 15, "rev-vdW-DF2": 15, "PBEsol": 29}, "in_plane_intensity_km_per_mol": {"PBEsol": 390}}, {"assignment": "rock of CH₃ on Si", "at": "C113 C117 C121", "share_percent": 57, "mixed_with": "antisymmetric Si–C stretch of CH₃ on Si (27%)", "modes": 2, "harmonic_per_cm": {"r²SCAN+rVV10": 763, "rev-vdW-DF2": 748, "PBEsol": 740}, "range_per_cm": [758, 768], "harmonic_with_D_per_cm": 621, "normal_intensity_km_per_mol": {"r²SCAN+rVV10": 0.4, "rev-vdW-DF2": 0.5, "PBEsol": 0.4}, "in_plane_intensity_km_per_mol": {"PBEsol": 71}}, {"assignment": "antisymmetric Si–C stretch of CH₃ on Si", "at": "C113 C117 C121", "share_percent": 40, "mixed_with": "rock of CH₃ on Si (39%)", "coupling_percent": 10, "modes": 2, "harmonic_per_cm": {"r²SCAN+rVV10": 691, "rev-vdW-DF2": 676, "PBEsol": 670}, "harmonic_with_D_per_cm": 555, "normal_intensity_km_per_mol": {"r²SCAN+rVV10": 0.5, "rev-vdW-DF2": 1.3, "PBEsol": 0.2}, "in_plane_intensity_km_per_mol": {"PBEsol": 140}, "bond_Å": {"r²SCAN+rVV10": 1.86, "rev-vdW-DF2": 1.871, "PBEsol": 1.865}, "force_constant_eV_per_Å2": 15.3}, {"assignment": "rock of CH₃ on Si", "at": "C113 C117 C121", "share_percent": 77, "mixed_with": "motion of the slab's own bonds (16%)", "coupling_percent": 9, "modes": 1, "harmonic_per_cm": {"r²SCAN+rVV10": 665, "rev-vdW-DF2": 658, "PBEsol": 640}, "harmonic_with_D_per_cm": 501, "normal_intensity_km_per_mol": {"r²SCAN+rVV10": 0.4, "rev-vdW-DF2": 0.0, "PBEsol": 0.6}, "in_plane_intensity_km_per_mol": {"PBEsol": 280}}, {"assignment": "symmetric Si–C stretch of CH₃ on Si", "at": "C113 C117 C121", "share_percent": 72, "mixed_with": "symmetric Si–O stretch of O on two Si (16%)", "coupling_percent": 10, "modes": 1, "harmonic_per_cm": {"r²SCAN+rVV10": 600, "rev-vdW-DF2": 579, "PBEsol": 586}, "harmonic_with_D_per_cm": 545, "normal_intensity_km_per_mol": {"r²SCAN+rVV10": 5.6, "rev-vdW-DF2": 4.4, "PBEsol": 5.2}, "in_plane_intensity_km_per_mol": {"PBEsol": 36}, "bond_Å": {"r²SCAN+rVV10": 1.86, "rev-vdW-DF2": 1.871, "PBEsol": 1.864}, "force_constant_eV_per_Å2": 15.3}], "strongest_left_out_for_their_coupling": ["torsion of OH on Si", "skeletal bend at Si on three C and O"], "agreement": "rev-vdW-DF2's wavenumbers lie a mean 2.6% below r²SCAN+rVV10's, and it agrees on the order of 26 of 26 pairs of bands 20 to 200 cm⁻¹ apart. PBEsol's wavenumbers lie a mean 2.9% below r²SCAN+rVV10's, and it agrees on the order of 26 of 26 pairs of bands 20 to 200 cm⁻¹ apart.", "positions_Å": "Si73 4.94 7.49 11.12; Si74 1.16 10.62 11.11; Si75 8.69 4.31 11.11; Si76 -2.47 13.78 11.14; Si81 5.05 12.25 11.53; Si82 1.31 15.45 11.51; Si83 8.73 9.06 11.49; Si84 12.47 5.90 11.50; O97 5.14 8.20 12.58; O98 1.26 11.29 12.57; O99 8.92 5.03 12.56; O100 -2.22 14.45 12.60; H101 6.05 8.19 12.92; H102 9.83 4.98 12.91; H103 -1.30 14.43 12.91; O104 4.90 11.53 12.97; O105 0.97 14.76 12.94; O106 8.39 8.31 12.90; O107 12.11 5.20 12.92; H108 4.86 10.57 12.97; H109 1.53 14.02 13.22; H110 8.67 7.39 12.99; H111 12.50 4.34 13.11; Si112 1.07 10.85 14.17; C113 1.94 12.16 15.15; H114 2.95 12.33 14.76; H115 1.40 13.11 15.16; H116 2.05 11.86 16.20; C117 -0.76 10.81 14.53; H118 -0.95 10.60 15.59; H119 -1.26 10.04 13.94; H120 -1.23 11.77 14.29; C121 1.83 9.18 14.43; H122 1.31 8.40 13.87; H123 1.79 8.90 15.49; H124 2.88 9.15 14.13"}, "after_the_step": {"moving_atoms": "AlSi₈H₇O₈Cl₂", "modes_given": "22 of 78", "bands": [{"assignment": "O–H stretch of OH on Si", "at": "O107", "modes": 1, "harmonic_per_cm": {"r²SCAN+rVV10": 3798, "rev-vdW-DF2": 3657, "PBEsol": 3658}, "with_anharmonicity_per_cm": 3610, "harmonic_with_D_per_cm": 2766, "normal_intensity_km_per_mol": {"r²SCAN+rVV10": 9.2, "rev-vdW-DF2": 7.4, "PBEsol": 7.0}, "in_plane_intensity_km_per_mol": {"PBEsol": 240}, "bond_Å": {"r²SCAN+rVV10": 0.963, "rev-vdW-DF2": 0.974, "PBEsol": 0.975}, "force_constant_eV_per_Å2": 49.4}, {"assignment": "O–H stretch of weakly hydrogen-bonded OH on Si", "at": "O99 O106", "modes": 2, "harmonic_per_cm": {"r²SCAN+rVV10": 3749, "rev-vdW-DF2": 3602, "PBEsol": 3566}, "range_per_cm": [3739, 3763], "with_anharmonicity_per_cm": 3556, "harmonic_with_D_per_cm": 2731, "normal_intensity_km_per_mol": {"r²SCAN+rVV10": 22, "rev-vdW-DF2": 17, "PBEsol": 9.1}, "in_plane_intensity_km_per_mol": {"PBEsol": 660}, "bond_Å": {"r²SCAN+rVV10": 0.965, "rev-vdW-DF2": 0.977, "PBEsol": 0.981}, "force_constant_eV_per_Å2": 48.4, "hydrogen_bond": "2.49 Å from H to O"}, {"assignment": "O–H stretch of weakly hydrogen-bonded OH on Si", "at": "O97 O100", "modes": 2, "harmonic_per_cm": {"r²SCAN+rVV10": 3684, "rev-vdW-DF2": 3531, "PBEsol": 3469}, "range_per_cm": [3666, 3701], "by_field_per_cm": {"normal": 3668, "in_plane": 3686}, "with_anharmonicity_per_cm": 3484, "harmonic_with_D_per_cm": 2683, "normal_intensity_km_per_mol": {"r²SCAN+rVV10": 140, "rev-vdW-DF2": 160, "PBEsol": 110}, "in_plane_intensity_km_per_mol": {"PBEsol": 1300}, "bond_Å": {"r²SCAN+rVV10": 0.969, "rev-vdW-DF2": 0.981, "PBEsol": 0.986}, "force_constant_eV_per_Å2": 46.6, "hydrogen_bond": "2.37 Å from H to Cl or O"}, {"assignment": "O–H stretch of hydrogen-bonded OH on Si", "at": "O104", "modes": 1, "harmonic_per_cm": {"r²SCAN+rVV10": 3609, "rev-vdW-DF2": 3464, "PBEsol": 3411}, "with_anharmonicity_per_cm": 3392, "harmonic_with_D_per_cm": 2628, "normal_intensity_km_per_mol": {"r²SCAN+rVV10": 150, "rev-vdW-DF2": 150, "PBEsol": 300}, "in_plane_intensity_km_per_mol": {"PBEsol": 450}, "bond_Å": {"r²SCAN+rVV10": 0.971, "rev-vdW-DF2": 0.983, "PBEsol": 0.988}, "force_constant_eV_per_Å2": 44.5, "hydrogen_bond": "2.25 Å from H to Cl"}, {"assignment": "O–H stretch of hydrogen-bonded OH on Al and Si", "at": "O105", "modes": 1, "harmonic_per_cm": {"r²SCAN+rVV10": 3352, "rev-vdW-DF2": 3096, "PBEsol": 2772}, "with_anharmonicity_per_cm": 3124, "harmonic_with_D_per_cm": 2441, "normal_intensity_km_per_mol": {"r²SCAN+rVV10": 1.3, "rev-vdW-DF2": 0.1, "PBEsol": 0.0}, "in_plane_intensity_km_per_mol": {"PBEsol": 1700}, "bond_Å": {"r²SCAN+rVV10": 0.989, "rev-vdW-DF2": 1.008, "PBEsol": 1.029}, "force_constant_eV_per_Å2": 38.4, "hydrogen_bond": "2.01 Å from H to O"}, {"assignment": "bend of OH on Al and Si", "at": "O105", "modes": 1, "harmonic_per_cm": {"r²SCAN+rVV10": 1262, "rev-vdW-DF2": 1272, "PBEsol": 1335}, "harmonic_with_D_per_cm": 953, "normal_intensity_km_per_mol": {"r²SCAN+rVV10": 90, "rev-vdW-DF2": 71, "PBEsol": 69}, "in_plane_intensity_km_per_mol": {"PBEsol": 120}}, {"assignment": "Si–O stretch of O on Al and Si", "at": "O98", "share_percent": 55, "mixed_with": "Al–O stretch of O on Al and Si (29%)", "modes": 1, "harmonic_per_cm": {"r²SCAN+rVV10": 1127, "rev-vdW-DF2": 1092, "PBEsol": 1106}, "harmonic_with_D_per_cm": 1128, "normal_intensity_km_per_mol": {"r²SCAN+rVV10": 220, "rev-vdW-DF2": 210, "PBEsol": 210}, "in_plane_intensity_km_per_mol": {"PBEsol": 330}, "bond_Å": {"r²SCAN+rVV10": 1.598, "rev-vdW-DF2": 1.607, "PBEsol": 1.603}, "force_constant_eV_per_Å2": 29.4}, {"assignment": "bend of OH on Si", "at": "O100 O104", "share_percent": 54, "mixed_with": "Si–O stretch of OH on Si (27%); motion of the slab's own bonds (17%)", "modes": 2, "harmonic_per_cm": {"r²SCAN+rVV10": 981, "rev-vdW-DF2": 969, "PBEsol": 978}, "range_per_cm": [964, 986], "normal_intensity_km_per_mol": {"r²SCAN+rVV10": 11, "rev-vdW-DF2": 6.4, "PBEsol": 5.0}, "in_plane_intensity_km_per_mol": {"PBEsol": 310}}, {"assignment": "Si–O stretch of OH on Si", "at": "O97 O99 O100 O104 O106 O107", "share_percent": 54, "mixed_with": "bend of OH on Si (25%); motion of the slab's own bonds (20%)", "modes": 8, "harmonic_per_cm": {"r²SCAN+rVV10": 935, "rev-vdW-DF2": 911, "PBEsol": 921}, "range_per_cm": [897, 988], "harmonic_with_D_per_cm": 904, "normal_intensity_km_per_mol": {"r²SCAN+rVV10": 560, "rev-vdW-DF2": 530, "PBEsol": 530}, "in_plane_intensity_km_per_mol": {"PBEsol": 810}, "bond_Å": {"r²SCAN+rVV10": 1.626, "rev-vdW-DF2": 1.64, "PBEsol": 1.637}, "force_constant_eV_per_Å2": 27.0}, {"assignment": "bend of OH on Si", "at": "O99 O107", "share_percent": 49, "mixed_with": "Si–O stretch of OH on Si (33%); motion of the slab's own bonds (17%)", "modes": 2, "harmonic_per_cm": {"r²SCAN+rVV10": 877, "rev-vdW-DF2": 857, "PBEsol": 866}, "range_per_cm": [874, 881], "normal_intensity_km_per_mol": {"r²SCAN+rVV10": 44, "rev-vdW-DF2": 11, "PBEsol": 0.3}, "in_plane_intensity_km_per_mol": {"PBEsol": 86}}, {"assignment": "antisymmetric Al–Cl stretch of Cl on Al", "at": "Cl127 Cl128", "share_percent": 56, "mixed_with": "Al–O stretch of OH on Al and Si (15%)", "coupling_percent": 11, "modes": 1, "harmonic_per_cm": {"r²SCAN+rVV10": 547, "rev-vdW-DF2": 539, "PBEsol": 537}, "harmonic_with_D_per_cm": 556, "normal_intensity_km_per_mol": {"r²SCAN+rVV10": 2.1, "rev-vdW-DF2": 0.2, "PBEsol": 0.2}, "in_plane_intensity_km_per_mol": {"PBEsol": 130}, "bond_Å": {"r²SCAN+rVV10": 2.122, "rev-vdW-DF2": 2.137, "PBEsol": 2.132}, "force_constant_eV_per_Å2": 12.1}], "strongest_left_out_for_their_coupling": ["torsion of OH on Si", "Si–O stretch of OH on Al and Si", "bend of OH on Al and Si", "skeletal bend at Al on two Cl and two O", "symmetric Al–Cl stretch of Cl on Al", "Al–O stretch of OH on Al and Si"], "agreement": "rev-vdW-DF2's wavenumbers lie a mean 3.0% below r²SCAN+rVV10's, and it agrees on the order of 12 of 12 pairs of bands 20 to 200 cm⁻¹ apart. PBEsol's wavenumbers lie a mean 3.5% below r²SCAN+rVV10's, and it agrees on the order of 12 of 12 pairs of bands 20 to 200 cm⁻¹ apart.", "positions_Å": "Si73 4.94 7.46 11.17; Si74 1.19 10.69 11.09; Si75 8.67 4.29 11.14; Si76 -2.49 13.77 11.13; Si81 5.05 12.21 11.51; Si82 1.30 15.37 11.40; Si83 8.77 9.07 11.51; Si84 12.49 5.97 11.56; O97 5.22 8.11 12.63; O98 1.28 11.56 12.43; O99 8.94 4.90 12.62; O100 -2.10 14.41 12.59; H101 4.92 9.02 12.80; H102 8.73 5.82 12.80; H103 -2.14 13.82 13.36; O104 4.88 11.36 12.89; O105 0.82 14.52 12.80; O106 8.54 8.29 12.92; O107 12.34 5.31 13.03; H108 4.37 11.78 13.60; H109 -0.14 14.70 12.94; H110 7.63 8.33 13.25; H111 11.48 4.94 13.25; Al125 1.15 12.81 13.59; Cl127 2.94 13.13 14.69; Cl128 -0.60 12.67 14.78"}, "difference_spectrum": {"about": "r²SCAN+rVV10's harmonic spectrum of the moving groups alone, after the step less before, for a field along the normal, with Gaussian lines 20 cm⁻¹ wide at half height. These are its largest peaks above 1040 cm⁻¹ that come from the bands given, each as the km/mol of one line of the same height. A band that only shifts makes a loss beside a gain, though one of the two can be too low or too weak to be listed. Gases aren't included. Nor are any groups that were held, whose intensities can change by as much or more, as an adsorbate screens or turns them.", "peaks": [{"per_cm": 3803, "gain": 5.8, "mostly": "O–H stretch of OH on Si"}, {"per_cm": 3782, "loss": 31, "mostly": "O–H stretch of OH on Si"}, {"per_cm": 3739, "gain": 14, "mostly": "O–H stretch of weakly hydrogen-bonded OH on Si"}, {"per_cm": 3692, "loss": 42, "mostly": "O–H stretch of weakly hydrogen-bonded OH on Si"}, {"per_cm": 3666, "gain": 130, "mostly": "O–H stretch of weakly hydrogen-bonded OH on Si"}, {"per_cm": 3609, "gain": 150, "mostly": "O–H stretch of hydrogen-bonded OH on Si"}, {"per_cm": 3097, "loss": 16, "mostly": "antisymmetric C–H stretch of CH₃ on Si"}, {"per_cm": 1464, "loss": 7.8, "mostly": "antisymmetric deformation of CH₃ on Si"}, {"per_cm": 1284, "loss": 7.7, "mostly": "umbrella of CH₃ on Si"}, {"per_cm": 1261, "gain": 82, "mostly": "bend of OH on Al and Si"}, {"per_cm": 1127, "gain": 220, "mostly": "Si–O stretch of O on Al and Si"}, {"per_cm": 1086, "loss": 410, "mostly": "antisymmetric Si–O stretch of O on two Si"}]}, "run_times": ["r²SCAN+rVV10 relaxation in VASP, after a rough warm-up in PBEsol, 2 runs (114 to 124 atoms): 498 to 1,143 s each on 32 vCPUs (AMD EPYC, Intel Xeon).", "r²SCAN+rVV10 force constants and dipole derivatives by finite differences in VASP, after a rough warm-up in PBEsol, 33 runs (114 to 124 atoms): 905 to 6,314 s each on 32 vCPUs (AMD EPYC, Intel Xeon).", "rev-vdW-DF2 relaxation in VASP, after a rough warm-up in PBEsol, 2 runs (114 to 124 atoms): 1,620 to 1,628 s each on 16 vCPUs (AMD EPYC).", "rev-vdW-DF2 force constants and dipole derivatives by finite differences in VASP, after a rough warm-up in PBEsol, 30 runs (114 to 124 atoms): 844 to 11,567 s each on 16 vCPUs (AMD EPYC, Intel Xeon).", "PBEsol relaxation in VASP, after a rough warm-up in PBEsol, 2 runs (114 to 124 atoms): 586 to 1,532 s each on 16 vCPUs (AMD EPYC).", "PBEsol force constants and dipole derivatives by finite differences in VASP, after a rough warm-up in PBEsol, 30 runs (114 to 124 atoms): 412 to 3,026 s each on 16 vCPUs (AMD EPYC, Intel Xeon).", "PBEsol Born charges by perturbation theory in VASP, after a rough warm-up in PBEsol, 2 runs (114 to 124 atoms): 3,126 to 4,681 s each on 16 vCPUs (AMD EPYC, Intel Xeon)."]}